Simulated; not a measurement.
{"formula": "MoZn2", "space_group": "Fd-3m", "property": "Bader charges", "method": {"name": "r²SCAN, with Bader's analysis of the density", "program": "our DFT code", "known_error": "In our tests on over 100 crystals, our DFT code's and VASP's mean charges of an element differed by 0.01 e in the median, and by about 0.3 e at most, in perchlorates, where our DFT code's match a calculation with all the electrons."}, "notes": ["A Bader charge is not an oxidation state: in a salt it's usually smaller, and in an alloy it also counts how the atoms share the space.", "Our own script averages the atoms' charges, and gives any maximum of the density on a bond between two like atoms of a non-metal or metalloid to those atoms.", "Electrons between the atoms, as in an electride, count as an atom's unless the density has a maximum there."], "caution": "The crystal's structure or ground state is in some doubt; see the notes after the results.", "structure": {"origin_choice": 2, "cell": {"a": 6.899}, "sites": [["Mo", "8a", 0.125, 0.125, 0.125], ["Zn", "16d", 0.5, 0.5, 0.5]], "relaxed_in": "r²SCAN", "starting_structure": "a calculated one from the Open Quantum Materials Database"}, "values": {"mean_charges_e": {"Mo": 0.31, "Zn": -0.16}, "mean_basin_volumes_Å3": {"Mo": 16.7, "Zn": 12.2}}, "ground_state": {"method": "r²SCAN", "program": "our DFT code", "energy_above_hull_meV_per_atom": 49, "magnetic_order": "none"}, "notes_on_the_results": {"notes": ["The remaining notes are on the crystal's structure and ground state.", "Another structure of this formula, one built by analogy with a form of MoBe₂, in space group P6_3/mmc, lies 10 meV per atom below the crystal."]}, "run_times": {"this_property": ["Our DFT code, r²SCAN single point with Bader charges (6 atoms, 10×10×10 k-mesh): 9 s on 4 vCPUs (AMD EPYC)."]}}